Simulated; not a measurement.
{"formula": "Sc3Au", "space_group": "Pnma", "property": "optical response and colour of a metal", "method": {"name": "r²SCAN", "program": "dft", "known_error": "In our tests on 21 metals, its reflectance near 633 nm missed the measured one by 4 percentage points in the median, but by 19 to 28 in copper, TiN and AuAl₂, and in an earlier test by 38 in VN."}, "notes": ["The spectrum is that of independent particles, without local fields or spin–orbit coupling. The free electrons' damping isn't calculated, but taken as 0.1 eV. The transitions between bands are smeared by 0.1 eV, and their lifetimes, which would smooth peaks and dips, are left out.", "A reflectance is a flat surface's at normal incidence, and the colour is that of its mirror reflection in daylight. They and ε are means over polarisations. The film is free-standing and has that mean ε, and the sunlight is AM1.5G. The sphere is far smaller than the wavelength, and a value for a range is a mean over photon energy.", "r²SCAN puts the filled d bands of Au too high, so any transitions from them begin too low, in a true metal by some tenths of an eV."], "caution": "Some of these results are doubtful; see the notes after them.", "structure": {"cell": {"a": 6.299, "b": 8.869, "c": 6.291}, "sites": [["Sc", "4c", 0.0091, 0.25, 0.0927], ["Sc", "8d", 0.221, 0.0492, 0.721], ["Au", "4c", 0.4585, 0.25, 0.987]], "relaxed_in": "r²SCAN", "starting_structure": "a calculated one from the Alexandria database"}, "values": {"unscreened_plasma_energy_of_free_electrons_eV": null, "polarisation_of_plasmon_and_onset": "none, as they are those of the mean ε", "lowest_plasmon_eV": null, "interband_onset_eV": null, "reflectance_percent": {"450 nm": 46, "550 nm": 48, "633 nm": 54, "650 nm": 56}, "permittivity_at_633_nm": {"ε1": -2.7, "ε2": 17}, "interband_ε2": {"0.5 eV": 32, "0.75 eV": 32, "1 eV": 32, "1.25 eV": 28, "1.5 eV": 28, "2 eV": 16, "3 eV": 12, "5 eV": 3.8}, "plasmonic_quality_−ε1/ε2_at_633_nm": 0.16, "colour_CIELAB": {"L*": 75, "a*": 3, "b*": 4, "C*": 5}, "sunlight_absorbed_by_an_opaque_piece_percent": 47, "daylight_through_a_10_nm_film_percent": 31, "width_of_hyperbolic_range_eV": 0.0, "absorption_of_a_small_sphere_in_water_um2_per_um3": {"400 to 700 nm": 18, "700 to 1350 nm": 4.7}, "mean_interband_ε2_from_800_to_2500_nm": 30}, "ground_state": {"method": "r²SCAN", "program": "dft", "energy_above_hull_meV_per_atom": 30, "magnetic_order": "none"}, "notes_on_the_results": {"notes": ["In this method it is a semimetal, whose few free carriers depend on how the Fermi level is smeared. Their plasma energy comes out about 1.2 eV (1.4 along a, 1.1 along b and 1.0 along c), which is too rough to count as a value, and the plasmon gets none either.", "Up to 8 eV, the mean ε₂ of the transitions between bands has a local peak of 8.2 at 6.3 eV. It is already over 1 at 0.3 eV, the lowest energy that is looked at, so no onset is given.", "At 633 nm, by axis, ε is 1.1 + 15i along a, −5.1 + 15i along b and −3.9 + 20i along c. Depending on the polarisation, it reflects 48% along a, 57% along b and 58% along c, a contrast of 10 points.", "Between 0.5 and 5 eV, a small sphere of it in water absorbs with its most prominent peak at 4.68 eV, where its cross-section for each volume is 82 μm² per μm³ and ε is −1.2 + 4.4i for the polarisation that absorbs most. The sphere's plasmon needs ε₁ near −3.5 and a small ε₂.", "From 1.65 eV to 2.55 eV, ε₁ is negative for one polarisation and positive for another, and that is the widest of several such stretches. But to count as hyperbolic it has to be larger in size than ε₂ in both, and no such range is 0.05 eV wide. Within that stretch it comes nearest at 2.08 eV, where ε is 2.4 + 15i along a, −2.0 + 12i along b and −2.6 + 17i along c."]}, "run_times": {"this_property": ["r²SCAN single point with independent-particle optics (16 atoms, 200 k-points, 100-point k-mesh for the optics, 264 bands, k·p interpolation between the k-points): 93 s on 16 vCPUs (AMD EPYC)."]}}